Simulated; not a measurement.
{"formula": "Ti2GeO6", "space_group": "Ibam", "property": "electronic permittivity and Born charges", "method": {"name": "HSE06 perturbation theory, with the ions held, on the structure from r²SCAN", "program": "dft", "known_error": "In our tests of HSE06 on 19 crystals without moments, the electronic permittivity was typically 2% from the measured one, and at worst 35% too low."}, "notes": ["The indices and the reflectance, at normal incidence, hold well below the gap and above the vibrations, and the polarisability is by Clausius and Mossotti's relation. A single permittivity is a mean over directions, and the single index and the reflectance follow from the mean electronic permittivity. The principal indices are listed lowest first, and the birefringence is their spread.", "Tensors have x along a and y in the plane of a and b, and a Born tensor is that of the atom at its site's listed position, with a row for each direction of the field. An element's sites are numbered in the structure's order.", "The remaining notes are on the crystal's structure and ground state.", "In a wide-gap oxide of Ti, V, Nb, Ta, Mo or W, the gap in r²SCAN is typically 0 to 15% below the measured edge of absorption, by our tests."], "caution": "Some of these results are doubtful; see the notes after them.", "structure": {"cell": {"a": 5.346, "b": 11.778, "c": 9.852}, "sites": [["Ti", "8j", 0.2305, 0.335, 0], ["Ge", "4a", 0, 0, 0.25], ["O", "8j", 0.0996, 0.7023, 0], ["O", "16k", 0.1903, 0.0852, 0.3502]], "relaxed_in": "r²SCAN", "starting_structure": "a calculated one from the Alexandria database"}, "values": {"electronic_permittivity": 2.96, "refractive_index": 1.72, "principal_refractive_indices": [1.705, 1.726, 1.733], "birefringence": 0.028, "reflectance_below_the_gap": 0.07, "electronic_polarisability_Å3_per_formula_unit": 14.6, "electronic_permittivity_tensor": [[2.98, 0, 0], [0, 3.0, 0], [0, 0, 2.91]], "born_charges_e": [{"site": "Ti", "mean": 4.37, "tensor": [[4.73, -0.59, 0], [0.88, 4.41, 0], [0, 0, 3.96]]}, {"site": "Ge", "mean": 4.2, "tensor": [[3.05, 0, 0], [0, 4.58, 0], [0, 0, 4.95]]}, {"site": "O1", "mean": -2.27, "tensor": [[-3.83, -1.89, 0], [-1.8, -2.32, 0], [0, 0, -0.66]]}, {"site": "O2", "mean": -2.1, "tensor": [[-1.21, -0.4, -0.56], [-0.75, -2.19, -1.49], [-0.88, -1.33, -2.89]]}]}, "ground_state": {"method": "r²SCAN", "program": "dft", "energy_above_hull_meV_per_atom": 119, "magnetic_order": "none"}, "notes_on_the_results": {"notes": ["The structure's stability wasn't tested in HSE06. In r²SCAN a vibration at Γ is imaginary, at 44i cm⁻¹.", "The remaining notes are on the crystal's structure and ground state.", "The crystal's relaxation began in space group C2/c with 18 atoms in the primitive cell, and ended within 0.03 Å of the higher symmetry of space group Ibam."]}, "run_times": {"this_property": ["HSE06 single point (18 atoms, 12 k-points): 14 s on 16 vCPUs (AMD EPYC).", "HSE06 DFPT permittivity and Born charges with their ground state (18 atoms, 12 k-points): 6.5 min on 16 vCPUs (AMD EPYC).", "Together these used 1.8 vCPU-hours."]}}